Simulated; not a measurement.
{"formula": "HfRhCu", "space_group": "Cmcm", "property": "Bader charges", "method": {"name": "r²SCAN, with Bader's analysis of the density", "program": "our DFT code", "known_error": "In our tests on over 100 crystals, our DFT code's and VASP's mean charges of an element differed by 0.01 e in the median, and by about 0.3 e at most, in perchlorates, where our DFT code's match a calculation with all the electrons."}, "notes": ["A Bader charge is not an oxidation state: in a salt it's usually smaller, and in an alloy it also counts how the atoms share the space.", "Our own script averages the atoms' charges, and gives any maximum of the density on a bond between two like atoms of a non-metal or metalloid to those atoms.", "Electrons between the atoms, as in an electride, count as an atom's unless the density has a maximum there.", "The values leave out spin–orbit coupling."], "values": {"mean_charges_e": {"Hf": 1.67, "Rh": -1.46, "Cu": -0.21}, "mean_basin_volumes_Å3": {"Hf": 13.6, "Rh": 20.3, "Cu": 13.5}}, "structure": {"cell": {"a": 4.201, "b": 8.947, "c": 5.045}, "sites": [["Hf", "4c", 0, 0.2909, 0.25], ["Rh", "4c", 0, 0.6013, 0.25], ["Cu", "4a", 0, 0, 0]], "relaxed_in": "r²SCAN", "starting_structure": "a calculated one from the Alexandria database"}, "ground_state": {"method": "r²SCAN", "program": "our DFT code", "energy_above_hull_meV_per_atom": 34, "magnetic_order": "none"}, "run_times": {"this_property": ["Our DFT code, r²SCAN single point with Bader charges (6 atoms, 960 k-points): 54 s on 4 vCPUs (Intel Xeon)."]}}